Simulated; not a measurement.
{"formula": "ZrCu", "space_group": "Cm", "property": "Bader charges", "method": {"name": "r²SCAN, with Bader's analysis of the density", "program": "our DFT code", "known_error": "In our tests on over 100 crystals, our DFT code's and VASP's mean charges of an element differed by 0.01 e in the median, and by about 0.3 e at most, in perchlorates, where our DFT code's match a calculation with all the electrons."}, "notes": ["Sites are numbered by element in the order of the structure's list, and are given only where an element's atoms differ by 0.05 e or more.", "A Bader charge is not an oxidation state: in a salt it's usually smaller, and in an alloy it also counts how the atoms share the space.", "Our own script averages the atoms' charges, and gives any maximum of the density on a bond between two like atoms of a non-metal or metalloid to those atoms.", "Electrons between the atoms, as in an electride, count as an atom's unless the density has a maximum there."], "caution": "The crystal's structure or ground state is in some doubt; see the notes after the results.", "structure": {"cell": {"a": 6.576, "b": 8.227, "c": 5.266, "beta": 102.91}, "sites": [["Zr", "2a", 0, 0, 0], ["Zr", "2a", 0.4975, 0, 0.0308], ["Zr", "4b", 0.1342, 0.2785, 0.6104], ["Cu", "2a", 0.3053, 0, 0.4727], ["Cu", "2a", 0.8922, 0, 0.4579], ["Cu", "4b", 0.2866, 0.2505, 0.1701]], "relaxed_in": "r²SCAN", "starting_structure": "a calculated one from the Materials Project"}, "values": {"mean_charges_e": {"Zr": 1.24, "Cu": -1.24}, "charges_of_unlike_sites_e": {"Zr1": 1.27, "Zr2": 1.18, "Zr3": 1.26}, "mean_basin_volumes_Å3": {"Zr": 16.3, "Cu": 18.4}}, "ground_state": {"method": "r²SCAN", "program": "our DFT code", "energy_above_hull_meV_per_atom": 21, "magnetic_order": "ferromagnetic", "kind_of_order_is_decided_in_this_method": false}, "notes_on_the_results": {"notes": ["The remaining notes are on the crystal's structure and ground state.", "The magnetic order is undecided, since the lowest states are too close to rank with confidence. DFT often gives a metal weak moments that the real one lacks, so this one's may not be real."]}, "run_times": {"this_property": ["Our DFT code, r²SCAN single point with Bader charges (8 atoms, 640 k-points, spin-polarised): 1.8 min on 16 vCPUs (AMD EPYC)."]}}